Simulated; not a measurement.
{"series": "Capture at the (+1/0) level of Br on an anion's site, in several hosts", "what_changes": "the host", "about": "These values are gathered from the members' own records, and the series may have further members that aren't given here. A pair of members is compared in the methods that have both. The methods disagree on it if two put it in opposite orders, each by more than any stated margin, and it's otherwise too close to tell if one is within that margin. Signs are counted likewise. A percentage is null where the mean size is within the margin. Agreement between methods doesn't show that they're right.", "quantities": [{"quantity": "the level above the valence band, in eV", "methods_and_checks": ["DFT, in supercells of 120 to 224 sites, with the screened hybrid HSE06, r²SCAN with 1/ε∞ of exact exchange (DD-r²SCAN), the middle-range hybrid HISS and plain r²SCAN. Each has its own band edges and its own curves, along the line between the two charges' minima. A small v is a vacancy. HSE06's levels passed their lab check, missing 55 measured ones, mostly in Si, Ge and GaN, by 0.13 eV on average (10% of the gap), while HISS's and r²SCAN's failed it. HSE06's differences within a host missed by 0.14 eV, nearly their own mean size, its only three in oxides were about 0.4 eV too shallow, and no gate oxide or silicon nitride was checked."], "members": [{"member": "Br_O in monoclinic HfO₂", "note": "It lies on site 2 of O's 2 kinds (3 Hf at a mean 2.08 Å in the crystal).", "HSE06": 5.24, "DD-r²SCAN": 5.74, "HISS": 5.97, "r²SCAN": 4.39}, {"member": "Br_O in α-quartz SiO₂", "note": "Its own record has further notes.", "HSE06": 5.53, "DD-r²SCAN": 7.16, "HISS": 6.27, "r²SCAN": 4.57}, {"member": "Br_O in α-Al₂O₃", "note": "0 is never the stable charge. Its own record has further notes. It's outside the gap in r²SCAN.", "HSE06": 8.0, "DD-r²SCAN": 9.1, "HISS": 8.78, "r²SCAN": 7.2}], "agreement": {"margin": 0.03, "all methods": {"on_each_member's_sign": {"agree": 3, "disagree": 0}, "on_each_pair's_order": {"agree": 3, "disagree": 0}}, "DD-r²SCAN against HSE06": {"on_each_member's_sign": {"agree": 3, "disagree": 0}, "on_each_pair's_order": {"agree": 3, "disagree": 0}, "mean_difference": 1.08, "mean_absolute_difference_as_percent_of_the_mean_size": 17.2, "mean_absolute_difference_in_changes_between_members_as_percent_of_their_mean_size": 40.9}, "HISS against HSE06": {"on_each_member's_sign": {"agree": 3, "disagree": 0}, "on_each_pair's_order": {"agree": 3, "disagree": 0}, "mean_difference": 0.75, "mean_absolute_difference_as_percent_of_the_mean_size": 12.0, "mean_absolute_difference_in_changes_between_members_as_percent_of_their_mean_size": 1.8}, "r²SCAN against HSE06": {"on_each_member's_sign": {"agree": 3, "disagree": 0}, "on_each_pair's_order": {"agree": 3, "disagree": 0}, "mean_difference": -0.87, "mean_absolute_difference_as_percent_of_the_mean_size": 13.9, "mean_absolute_difference_in_changes_between_members_as_percent_of_their_mean_size": 5.8}}}, {"quantity": "the mean of the two charges' relaxation energies, in eV", "methods_and_checks": ["DFT, in supercells of 120 to 224 sites, with the screened hybrid HSE06, r²SCAN with 1/ε∞ of exact exchange (DD-r²SCAN), the middle-range hybrid HISS and plain r²SCAN. Each has its own band edges and its own curves, along the line between the two charges' minima. A small v is a vacancy. These missed their lab check: 20 in HSE06, mostly in GaN, were too large by 0.17 eV on average (53% of their mean), as an offset and not a factor, though changes within a host were good to 28%."], "members": [{"member": "Br_O in monoclinic HfO₂", "note": "It lies on site 2 of O's 2 kinds (3 Hf at a mean 2.08 Å in the crystal). HSE06's, DD-r²SCAN's, HISS's and r²SCAN's rest on an extended curve.", "HSE06": 0.81, "DD-r²SCAN": 0.92, "HISS": 0.94, "r²SCAN": 0.69}, {"member": "Br_O in α-quartz SiO₂", "note": "Its own record has further notes. HSE06's, DD-r²SCAN's, HISS's and r²SCAN's rest on an extended curve.", "DD-r²SCAN": 3.64, "HISS": 3.81}, {"member": "Br_O in α-Al₂O₃", "note": "0 is never the stable charge. Its own record has further notes. HSE06's, DD-r²SCAN's, HISS's and r²SCAN's rest on an extended curve."}]}, {"quantity": "the classical barrier to capturing an electron, in eV, where the level is in the gap and the curves give one under 2.5", "methods_and_checks": ["DFT, in supercells of 120 to 224 sites, with the screened hybrid HSE06, r²SCAN with 1/ε∞ of exact exchange (DD-r²SCAN), the middle-range hybrid HISS and plain r²SCAN. Each has its own band edges and its own curves, along the line between the two charges' minima. A small v is a vacancy. These missed their lab check: half of 16 in HSE06 were 0.12 to 2.3 eV where the measured activation energy is under 0.09, so a high one doesn't show that the real capture is slow."], "members": [{"member": "Br_O in monoclinic HfO₂", "note": "It lies on site 2 of O's 2 kinds (3 Hf at a mean 2.08 Å in the crystal). HSE06's, DD-r²SCAN's, HISS's and r²SCAN's rest on an extended curve.", "HSE06": 0.02, "DD-r²SCAN": 0.0, "HISS": 0.02, "r²SCAN": 0.07}, {"member": "Br_O in α-quartz SiO₂", "note": "Its own record has further notes. HSE06's, DD-r²SCAN's, HISS's and r²SCAN's rest on an extended curve.", "DD-r²SCAN": 0.04}, {"member": "Br_O in α-Al₂O₃", "note": "0 is never the stable charge. Its own record has further notes. HSE06's, DD-r²SCAN's and HISS's rest on an extended curve."}]}]}